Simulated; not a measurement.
{"formula": "Cs3Bi", "space_group": "Fm-3m", "property": "Seebeck coefficient against doping and temperature", "of": {"carriers": "holes"}, "method": {"name": "Boltzmann equation at a constant relaxation time, on r²SCAN's bands with spin–orbit coupling and without rVV10", "program": "The DFT code and BoltzTraP2 26.3.1", "known_error": "In our tests on 18 doped crystals with gaps under 1 eV in r²SCAN, it missed 76 measured coefficients by 24 μV/K in the median, and nine in ten by under 100."}, "notes": ["BoltzTraP2 interpolated the bands from 59 k-points that symmetry leaves distinct, and misses further points near the edges by about 1 meV.", "Each mass is that of one parabolic band with as many holes and the same conductivity or Seebeck coefficient. Those are of the holes alone, and count the undoped crystal's own among them.", "While one sign of carrier conducts, the coefficient depends on how the relaxation time changes with energy, and not on its length. The second set of values has scattering in proportion to the density of states, which in doped crystals missed measurements by more, nearly always falling short, and sometimes had the wrong sign.", "The highest power factor is sought among the dopings of 10¹⁷ to 10²¹ per cm³ that give the coefficient the carriers' own sign, and leave the Fermi level within 0.5 eV of the gap.", "Doping only moves the Fermi level in the static crystal's bands, which is crude at 10²¹ per cm³. Phonon drag and polarons are left out, and whether the crystal can be so doped or so heated isn't calculated.", "The remaining notes are on the crystal's structure and ground state.", "Without spin–orbit coupling, the gap in r²SCAN+rVV10 of a compound of Pb, Bi or Po can be far wider than the real one, as it is in PbTe and Bi₂Te₃.", "With spin–orbit coupling a gap in r²SCAN+rVV10 is usually too narrow, so it needn't be nearer the real one than the gap without."], "caution": "Some of these results are doubtful; see the notes after them.", "structure": {"cell": {"a": 9.218}, "sites": [["Cs", "4a", 0, 0, 0], ["Cs", "8c", 0.25, 0.25, 0.25], ["Bi", "4b", 0.5, 0.5, 0.5]], "relaxed_in": "r²SCAN+rVV10", "starting_structure": "a calculated one from the Materials Project"}, "values": {"net_doping_per_cm3": [1e+18, 1e+19, 1e+20, 1e+21], "seebeck_coefficient_microvolt_per_K": {"300 K": [545, 348, 166, 52], "600 K": [592, 445, 253, 92], "900 K": [-131, 406, 302, 121]}, "seebeck_coefficient_with_scattering_by_density_of_states_microvolt_per_K": {"300 K": [483, 288, 112, 9], "600 K": [-104, 363, 187, 30], "900 K": [-341, -244, 211, 58]}, "conductivity_over_relaxation_time_1e18_per_ohm_m_s": {"300 K": [0.039, 0.39, 3.7, 25], "600 K": [0.033, 0.31, 3.0, 22], "900 K": [0.16, 0.27, 2.3, 18]}, "undoped_seebeck_coefficient_microvolt_per_K": {"600 K": -309, "900 K": -236}, "undoped_seebeck_coefficient_with_scattering_by_density_of_states_microvolt_per_K": {"600 K": -489, "900 K": -317}, "undoped_conductivity_over_relaxation_time_1e18_per_ohm_m_s": {"600 K": 0.016, "900 K": 0.2}, "undoped_carriers_of_each_sign_per_cm3": {"600 K": 9e+16, "900 K": 1.3e+18}, "fermi_level_below_the_valence_band_top_eV": {"300 K": [-0.1, -0.04, 0.04, 0.19], "600 K": [-0.26, -0.14, -0.02, 0.16], "900 K": [-0.4, -0.28, -0.09, 0.13]}, "conductivity_mass_in_electron_masses": {"300 K": [0.72, 0.72, 0.77, 1.1], "600 K": [0.9, 0.9, 0.94, 1.3], "900 K": [1.2, 1.2, 1.2, 1.6]}, "seebeck_mass_in_electron_masses": {"300 K": [1.5, 1.5, 1.5, 1.7], "600 K": [1.6, 1.6, 1.6, 1.6], "900 K": [1.6, 1.6, 1.6, 1.5]}, "highest_power_factor_over_relaxation_time_1e10_W_per_m_K2_s": {"300 K": 10, "600 K": 24, "900 K": 31}, "doping_at_that_power_factor_per_cm3": {"300 K": 2e+20, "600 K": 4e+20, "900 K": 5e+20}, "seebeck_coefficient_at_that_power_factor_microvolt_per_K": {"300 K": 138, "600 K": 158, "900 K": 179}, "gap_of_these_bands_eV": 0.6}, "ground_state": {"method": "r²SCAN+rVV10", "program": "dft", "energy_above_hull_meV_per_atom": 0, "magnetic_order": "none"}, "notes_on_the_results": {"notes": ["The undoped crystal's own electrons and holes change the coefficient by 10 μV/K or more up to 10¹⁸ per cm³ at 600 K and up to 10¹⁹ at 900 K, and the second set's often at heavier doping and lower temperature too. Those values, of which some even have their sign reversed, hang on the gap, and on giving electrons and holes the same relaxation time. r²SCAN usually makes a gap too narrow. HSE06 gives these bands a gap of 0.54 eV.", "The bands have a gap of 0.60 eV, against a gap of 0.96 eV without spin–orbit coupling.", "Within 0.3 eV of their top, the valence bands have maxima at X (3 valleys). Valleys with a barrier of under 15 meV between them count as one.", "The undoped values hang on the gap, and the coefficient above all on the assumption that electrons and holes have the same relaxation time. At 600 K they hold only for a perfect crystal, since a real one's defects can outnumber so few carriers. At 300 K the gap is too wide for the sums to give them.", "The remaining notes are on the crystal's structure and ground state.", "Learned potentials relaxed some other structures of this formula and put them higher, and DFT didn't calculate them, so one may still be lower."]}, "run_times": {"this_property": ["r²SCAN single point, 2 runs (4 atoms): 3 s (6×6×6 k-mesh) and 9 s (4×4×4 k-mesh) on 4 vCPUs.", "r²SCAN single point with band energies, 2 runs (4 atoms, 5×5×5 k-mesh): 4 s (bands at 5 k-points) and 5 s (bands at 29 k-points) on 4 vCPUs (Intel Xeon 6975P-C).", "r²SCAN+SOC single point with band energies, 3 runs (4 atoms, 5×5×5 k-mesh): from 8 s (bands at 2 k-points) to 16 s (bands at 16 k-points) on 4 vCPUs (Intel Xeon), summing to 37 s.", "r²SCAN+SOC single point with band energies (4 atoms, 5×5×5 k-mesh, bands at 60 k-points): 15 s on 16 vCPUs (Intel Xeon).", "BoltzTraP2, band interpolation and Boltzmann transport (4 atoms, 5 bands, 59 irreducible k-points): 4 s on 4 vCPUs (AMD EPYC).", "BoltzTraP2, band interpolation and search for valleys (4 atoms, 5 bands, 59 irreducible k-points): 9 s on 4 vCPUs (AMD EPYC).", "Together these used 8.7 vCPU-minutes."]}}